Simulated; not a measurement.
{"formula": "Cs3InS3", "space_group": "C2/m", "property": "lattice thermal conductivity", "of": {"temperature_K": 600}, "method": {"name": "the phonons' Boltzmann equation with three-phonon, four-phonon and isotope scattering, and wave-like tunnelling between branches, on forces from r²SCAN+rVV10", "program": "The DFT code, phono3py 4.13 and FourPhonon 1.3, with our own scripts for the force constants", "known_error": "In our tests near 300 K, some in PBEsol, crystals that were too anharmonic for this method or had imaginary modes came out at 0.3 to 4 times the measured value."}, "notes": ["The crystal is taken as perfectly ordered, and any mixing of its elements on one kind of site, as in a solid solution, would usually lower the conductivity, and greatly if their masses differ widely.", "An element's sites are numbered in the order in which the structure lists them.", "Wavevectors q are in the reciprocal axes of the conventional cell. After ≡ comes the shortest equivalent one.", "The remaining notes are on the crystal's structure and ground state.", "The gap in r²SCAN+rVV10 is typically 20 to 30% too narrow, by our tests."], "caution": "Some of these results are doubtful; see the notes after them.", "structure": {"cell": {"a": 9.286, "b": 13.685, "c": 8.323, "beta": 103.55}, "sites": [["Cs", "4g", 0, 0.1741, 0], ["Cs", "4h", 0, 0.2572, 0.5], ["Cs", "4i", 0.3847, 0, 0.1492], ["In", "4i", 0.1688, 0, 0.6523], ["S", "4i", 0.1036, 0, 0.3396], ["S", "8j", 0.2063, 0.3538, 0.2201]], "relaxed_in": "r²SCAN+rVV10", "starting_structure": "a calculated one, made by putting other elements into a structure from the Materials Project or the Crystallography Open Database and relaxing it with the learned potential PET-OMat"}, "values": {"conductivity_W_per_m_K": null}, "ground_state": {"method": "r²SCAN+rVV10", "program": "dft", "energy_above_hull_meV_per_atom": 0, "magnetic_order": "none"}, "notes_on_the_results": {"notes": ["The conductivity isn't settled, since in displacements as large as thermal motion's at 600 K the cubic forces are 34.5% of the harmonic ones, and we trust force constants of the lattice at rest only up to 30%. The fitted force constants give no imaginary phonon.", "Its phonons' widths are on average 15.0% of their frequencies, where we trust this perturbation theory only up to 8%. The solution itself came to 0.34 W/(m K), as a mean over directions. That and the figures below may be far off, and count as no values. In our tests, crystals that were too anharmonic mostly came out at 0.4 to 0.9 times their measured conductivities, but CuI at 4 times. The force constants were fitted to the forces in 100 randomly displaced supercells, with Born charges found by perturbation theory with r²SCAN.", "By direction, the solution came to 0.36 W/(m K) along a, 0.27 along b and 0.37 along c, and its principal values are 0.27, 0.34 and 0.40. The lowest lies along b.", "The heat capacity is 1.12 MJ/(m³ K). In displacements as large as classical thermal motion's, the cubic forces are 34% of the harmonic ones. The strongest bonds set that figure, which says little of a loosely held atom. Over all the modes, most of which carry little heat, the phonons' widths are on average 15.0% of their frequencies. Four-phonon collisions make 22% of the scattering of those that carry the heat.", "Half of the heat is carried by phonons below 18 cm⁻¹, and nine tenths below 71, in a spectrum that reaches 346 and whose widest gap runs from 181 to 237. Half is carried by free paths of over 6.2 nm, in modes that hold 0.77% of the heat capacity. Half is carried by phonons that are faster than 1.5 km/s, and half by those that live longer than 3.4 ps. These medians follow whichever modes still carry the heat, so more scattering can raise them.", "By frequency, in steps of 20 cm⁻¹ from zero, the shares of the heat are 55, 26, 7, 3, 2, 0, 1 and 1%, with 4% above 160. By branch, counted from the lowest at each wavevector, the first 6 carry 27, 29, 20, 3, 2 and 2%, and the other 36 together 17%.", "These are the 8 modes with the largest shares of the heat on this mesh of 630 wavevectors, each with its number of equivalent wavevectors, its frequency, speed and lifetime, and their joint share: branch 2 at q = (0, 0, 1/9), ×2, 8 cm⁻¹, 2.2 km/s, 27 ps, 2.9%; branch 3 at q = (0, 0, 1/9), ×2, 13 cm⁻¹, 2.8 km/s, 16 ps, 2.8%; branch 3 at q = (0, 1/5, 0), ×2, 11 cm⁻¹, 2.2 km/s, 21 ps, 2.6%; branch 3 at q = (1/7, 0, 0), ×2, 16 cm⁻¹, 3.0 km/s, 9.9 ps, 2.3%; branch 3 at q = (0, 1/5, 1/9), ×4, 18 cm⁻¹, 2.5 km/s, 6.9 ps, 1.9%; branch 1 at q = (1/7, 1/5, −1/9), ×4, 7 cm⁻¹, 1.9 km/s, 11 ps, 1.8%; branch 2 at q = (1/7, 0, 0), ×2, 10 cm⁻¹, 1.9 km/s, 18 ps, 1.7%; branch 2 at q = (0, 1/5, 1/9), ×4, 9 cm⁻¹, 1.7 km/s, 13 ps, 1.5%. The modes nearest Γ also stand for the longer waves that the mesh misses, so their shares, and those of the lowest frequencies, depend on the mesh. The four-phonon rates are sampled at random, so the lifetime and share of a mode that is scattered mostly that way can be far off.", "It would be 19% higher without four-phonon scattering, the same with one isotope of each element, and 1% lower by relaxation times, which treat every collision as resisting the flow. Tunnelling between modes gives 43% of it, or 0.15 W/(m K), which is left out of the shares of the heat above. Our own correction for the longest sound waves, which phono3py's mesh samples poorly, gives 8% of the conductivity. In grains of 100 nm, whose walls scatter every phonon, it is 0.31 W/(m K), or 91% as much. That includes 0.15 W/(m K) of tunnelling, which was calculated again with the walls' scattering added to the modes' widths. Of the heat in those grains, tunnelling aside, half is carried below 20 cm⁻¹ and nine tenths below 77, and the lowest three branches carry 74%. With tunnelling, the conductivity within such a grain is 0.34 W/(m K) along a, 0.25 along b and 0.34 along c. Tunnelling isn't calculated again for the mean values without four-phonon scattering and with one isotope of each element, but is held at 0.15 W/(m K).", "By the fitted force constants, the lowest optical mode at Γ is 32 cm⁻¹, with 87% of its kinetic energy on Cs (67% on Cs3 and 18% on Cs2) and 12% on S; and the lowest mode of the waves that double the cell, at q = (1, 0, 1/2) ≡ (0, 1, 1/2), is 9 cm⁻¹, with 82% of its kinetic energy on Cs (51% on Cs3 and 29% on Cs2) and 14% on S (13% on S2). Under 40 cm⁻¹ the fit can be off by tens of cm⁻¹, and can hide a weak instability. A mode can be low because its atoms are heavy, so these shares needn't show which atom is held most loosely.", "At 600 K its phonons are strongly damped. Heat then also shifts their frequencies, which is left out, and can change the value by a third or more.", "In its harmonic spectrum, by frozen waves, a mode at Γ or on the zone's boundary is too soft, beside the calculation's noise, to be sure of its frequency or that it's real.", "The remaining notes are on the crystal's structure and ground state.", "Learned potentials relaxed some other structures of this formula and put them higher, and DFT didn't calculate them, so one may still be lower."]}, "run_times": {"this_property": ["Drawing of randomly displaced supercells: 2 s on 4 vCPUs (Intel Xeon).", "r²SCAN+rVV10 single point, 104 runs: from 7 s (56 atoms, 2 k-points) to 1.7 min (70 atoms, 12 k-points) on 16 vCPUs, summing to 34 min.", "r²SCAN DFPT permittivity and Born charges with their ground state (14 atoms, 30 k-points, further k-points of its own for the field's response): 23 s on 16 vCPUs (Intel Xeon).", "phono3py and FourPhonon, phonon Boltzmann transport with three-phonon scattering and randomly sampled four-phonon processes, after a fit of force constants to given forces (14 atoms, 630 three-phonon q-points): 5.7 min on 16 vCPUs (AMD EPYC).", "Together these used 11 vCPU-hours."]}}